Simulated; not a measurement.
{"formula": "LuAlO3", "space_group": "I4/mcm", "property": "elastic stiffness", "method": {"name": "r²SCAN, from the stresses under small strains with the atoms relaxed, at 0 K", "program": "dft", "known_error": "In our tests of r²SCAN on semiconductors and insulators without moments, the bulk modulus was typically 6% from the measured one (167 crystals), and the shear modulus 4%, mostly too high (57)."}, "notes": ["The remaining notes are on the crystal's structure and ground state.", "The gap in r²SCAN is typically 20 to 30% too narrow, by our tests."], "caution": "Some of these results are doubtful; see the notes after them.", "values": {"bulk_modulus_GPa": null, "shear_modulus_GPa": null, "young_modulus_GPa": null, "poisson_ratio": null, "elastically_stable": null, "elastic_constants_GPa": null, "density_g_per_cm3": 8.47}, "measured": ["Measured on LuAlO3 (Pnma): density 8.4 g/cm³ (298 K, Ce-activated).", "Measured on LuAlO3 (perovskite, Pnma): density 8.34 g/cm³ (single crystal)."], "structure": {"cell": {"a": 5.162, "c": 7.357}, "sites": [["Lu", "4b", 0, 0.5, 0.25], ["Al", "4c", 0, 0, 0], ["O", "4a", 0, 0, 0.25], ["O", "8h", 0.1855, 0.6855, 0]], "relaxed_in": "r²SCAN", "starting_structure": "a guess, made by putting other elements into another crystal's structure, and relaxing or resizing it with learned potentials"}, "ground_state": {"method": "r²SCAN", "program": "dft", "energy_above_hull_meV_per_atom": 100, "magnetic_order": "none"}, "notes_on_the_results": {"notes": ["A strain of about 1% moves atoms by up to 0.59 Å, and that cell ends about 41 meV per atom below the relaxed crystal. So the crystal is unstable, or only a small barrier keeps it from a lower structure, and there are no reliable elastic constants. Atoms of the site O2, counting that element's sites in the structure's order, move furthest, one of them roughly along [111], under the strain ε₂ = +1%, ε₅ = −1.5% (x along a and y in the plane of a and b).", "A linear fit to the stresses all the same gives, in GPa, C₁₁ = 491, C₁₂ = 124, C₁₃ = 158, C₃₃ = 473, C₄₄ = 91.2, C₆₆ = 115 (atoms relaxed under strains of about 1%, x along a and y in the plane of a and b). Hill's mean of those gives a bulk modulus of 260 GPa and a shear modulus of 122 GPa. These numbers may be far off, and don't count as results.", "That fit includes the lower structure's stress, so its numbers aren't this crystal's.", "The remaining notes are on the crystal's structure and ground state.", "Another structure of this formula, one from the Materials Project in space group Pnma, lies 92 meV per atom below the crystal."]}, "run_times": {"this_property": ["r²SCAN relaxation in a fixed cell for the elastic constants, 3 runs (10 atoms, 200 k-points): from 16 s (4 steps) to 24 s (11 steps) on 16 vCPUs, summing to 58 s.", "r²SCAN relaxation in a fixed cell for the elastic constants (10 atoms, 200 k-points, 4 steps): 20 s on 4 vCPUs (AMD EPYC).", "Together these used 17 vCPU-minutes."]}}